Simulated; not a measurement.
{"formula": "Zr3Cr8Al", "space_group": "P1", "property": "electric field gradients and quadrupole couplings", "method": {"name": "r²SCAN", "program": "dft", "known_error": "In our tests on 74 crystals, none a known magnet or with a U, 83 quadrupole couplings lay typically 10% from the measured ones, but small ones can be far off, and in four salts with nearly degenerate d orbitals Fe's Mössbauer splittings were mostly 1.6 to 3 times too large."}, "notes": ["The gradients are for atoms at rest. Vzz is the tensor's principal value of largest size. A coupling is the size of eQVzz/h, for the isotope's tabulated quadrupole moment Q (Stone, IAEA, INDC(NDS)-0833, 2021). A site's number counts its element's sites in the structure's order.", "The gradients are those of the magnetic state, whose order, uneven filling of the orbitals or slight distortion can give a site a gradient or an asymmetry that the structure's symmetry forbids. Where it makes a site's atoms differ, the largest is given. An NQR line leaves out the hyperfine field of that order, which would split it.", "The remaining notes are on the crystal's structure and ground state.", "r²SCAN puts the magnetic metals Cr, Fe and Co too low in energy beside many of their compounds, so one that has been made can seem unstable, most of all where that element is among its competing phases.", "r²SCAN can give a metal moments that are too large, or that the real one lacks, and can choose the wrong order.", "r²SCAN's large moments on Cr made several metals' volumes over 5% too large in our tests."], "caution": "Some of these results are doubtful; see the notes after them.", "structure": {"cell": {"a": 5.192, "b": 5.242, "c": 8.29, "alpha": 90.41, "beta": 90.01, "gamma": 119.52}, "sites": [["Zr", "1a", 0, 0, 0], ["Zr", "1a", 0.0063, 0.0075, 0.6221], ["Zr", "1a", 0.6757, 0.3316, 0.4868], ["Cr", "1a", 0.1611, 0.8401, 0.2996], ["Cr", "1a", 0.1798, 0.3213, 0.3075], ["Cr", "1a", 0.3311, 0.6646, 0.55], ["Cr", "1a", 0.3325, 0.6495, 0.0681], ["Cr", "1a", 0.5114, 0.0162, 0.8122], ["Cr", "1a", 0.527, 0.5291, 0.8114], ["Cr", "1a", 0.6819, 0.8195, 0.3085], ["Cr", "1a", 0.9926, 0.5059, 0.8134], ["Al", "1a", 0.6718, 0.3412, 0.118]], "relaxed_in": "r²SCAN", "starting_structure": "a guess, made by putting other elements into another crystal's structure, and relaxing or resizing it with learned potentials"}, "values": {"sites": {"Zr1": {"Vzz_1e21_V_per_m2": -1.93, "asymmetry": 0.66, "isotope": "91Zr", "quadrupole_coupling_size_MHz": 8.21, "highest_NQR_line_MHz": 2.3}, "Zr2": {"Vzz_1e21_V_per_m2": 1.89, "asymmetry": 0.21, "isotope": "91Zr", "quadrupole_coupling_size_MHz": 8.03, "highest_NQR_line_MHz": 2.39}, "Zr3": {"Vzz_1e21_V_per_m2": -2.5, "asymmetry": 0.72, "isotope": "91Zr", "quadrupole_coupling_size_MHz": 10.6, "highest_NQR_line_MHz": 2.95}, "Cr1": {"Vzz_1e21_V_per_m2": -2.51, "asymmetry": 0.76, "isotope": "53Cr", "quadrupole_coupling_size_MHz": 9.11, "highest_NQR_line_MHz": 4.97}, "Cr2": {"Vzz_1e21_V_per_m2": -3.44, "asymmetry": 0.61, "isotope": "53Cr", "quadrupole_coupling_size_MHz": 12.5, "highest_NQR_line_MHz": 6.61}, "Cr3": {"Vzz_1e21_V_per_m2": 0.95, "asymmetry": 0.96, "isotope": "53Cr", "quadrupole_coupling_size_MHz": 3.44, "highest_NQR_line_MHz": 1.96}, "Cr4": {"Vzz_1e21_V_per_m2": 2.55, "asymmetry": 0.82, "isotope": "53Cr", "quadrupole_coupling_size_MHz": 9.25, "highest_NQR_line_MHz": 5.11}, "Cr5": {"Vzz_1e21_V_per_m2": 2.59, "asymmetry": 0.3, "isotope": "53Cr", "quadrupole_coupling_size_MHz": 9.4, "highest_NQR_line_MHz": 4.77}, "Cr6": {"Vzz_1e21_V_per_m2": 1.76, "asymmetry": 0.44, "isotope": "53Cr", "quadrupole_coupling_size_MHz": 6.4, "highest_NQR_line_MHz": 3.3}, "Cr7": {"Vzz_1e21_V_per_m2": -3.06, "asymmetry": 0.62, "isotope": "53Cr", "quadrupole_coupling_size_MHz": 11.1, "highest_NQR_line_MHz": 5.89}, "Cr8": {"Vzz_1e21_V_per_m2": -1.05, "asymmetry": 0.53, "isotope": "53Cr", "quadrupole_coupling_size_MHz": 3.82, "highest_NQR_line_MHz": 2.0}, "Al": {"Vzz_1e21_V_per_m2": -0.91, "asymmetry": 0.35, "Vzz_axis": "at 34° to its shortest bond (to Cr)", "isotope": "27Al", "quadrupole_coupling_size_MHz": 3.21, "highest_NQR_line_MHz": 0.942}}}, "ground_state": {"method": "r²SCAN", "program": "dft", "energy_above_hull_meV_per_atom": 222, "magnetic_order": "antiferromagnetic"}, "notes_on_the_results": {"notes": ["By Löwdin's projections, Al's p orbital along the axis of Vzz holds 0.92 electrons, and the two across it 0.88 each on average. These counts move charge from anions to cations, so they compare only between sites with like neighbours, and to about 0.03 electron. In our tests an imbalance of under 0.2 electron followed the gradient poorly.", "At Zr1, Zr2, Zr3, Cr1, Cr2, Cr3, Cr4, Cr5, Cr6, Cr7 and Cr8, a coarser mesh of k-points may change the gradient by up to a quarter, or by 0.04 × 10²¹ V/m² where it is small.", "Where the asymmetry is near 1, Vzz's sign and axis say little.", "The remaining notes are on the crystal's structure and ground state.", "The crystal's relaxation began in space group P3m1 with 12 atoms in the primitive cell, and didn't keep that symmetry.", "A non-collinear magnetic order, of which none was calculated, is likely to be lower."]}, "run_times": {"this_property": ["r²SCAN single point with electric field gradients, 2 runs (24 atoms, spin-polarised): 2.0 min (216 k-points) and 34 min (480 k-points) on 16 vCPUs.", "r²SCAN single point (24 atoms, 300 k-points, spin-polarised): 11 min on 16 vCPUs (Intel Xeon).", "Together these used 12 vCPU-hours."]}}